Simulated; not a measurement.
{"formula": "Rb2Li2PbO4", "space_group": "C2/m", "property": "Bader charges", "method": {"name": "r²SCAN, with Bader's analysis of the density", "program": "our DFT code", "known_error": "In our tests on over 100 crystals, our DFT code's and VASP's mean charges of an element differed by 0.01 e in the median, and by about 0.3 e at most, in perchlorates, where our DFT code's match a calculation with all the electrons."}, "notes": ["Sites are numbered by element in the order of the structure's list, and are given only where an element's atoms differ by 0.05 e or more.", "A Bader charge is not an oxidation state: in a salt it's usually smaller, and in an alloy it also counts how the atoms share the space.", "Our own script averages the atoms' charges, and gives any maximum of the density on a bond between two like atoms of a non-metal or metalloid to those atoms.", "The values leave out spin–orbit coupling.", "The remaining notes are on the crystal's structure and ground state.", "The gap in r²SCAN is typically 20 to 30% too narrow, by our tests."], "structure": {"cell": {"a": 12.331, "b": 3.43, "c": 6.505, "beta": 109.21}, "sites": [["Rb", "4i", 0.1401, 0, 0.5613], ["Li", "4i", 0.3185, 0, 0.0113], ["Pb", "2a", 0, 0, 0], ["O", "4i", 0.1871, 0, 0.1289], ["O", "4i", 0.4796, 0, 0.2124]], "relaxed_in": "r²SCAN", "starting_structure": "a calculated one from the Alexandria database"}, "values": {"mean_charges_e": {"Rb": 0.82, "Li": 0.88, "Pb": 1.96, "O": -1.34}, "charges_of_unlike_sites_e": {"O1": -1.41, "O2": -1.28}, "mean_basin_volumes_Å3": {"Rb": 22.7, "Li": 2.9, "Pb": 14.5, "O": 16.1}}, "ground_state": {"method": "r²SCAN", "program": "our DFT code", "energy_above_hull_meV_per_atom": 0, "magnetic_order": "none"}, "run_times": {"this_property": ["Our DFT code, r²SCAN single point with Bader charges (9 atoms, 324 k-points): 31 s on 4 vCPUs (Intel Xeon)."]}}